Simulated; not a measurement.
{"formula": "SrMgB2O5", "space_group": "P2_1/c", "property": "point defect", "of": {"defect": "Mg vacancy"}, "method": {"name": "r²SCAN supercell at one k-point, searched from several starting structures in PBEsol, corrected for its size, and set against HSE06's band edges", "program": "VASP 6.6.1, with our DFT code for the band edges and the permittivity, and pydefect 0.10.1 for the correction"}, "notes": ["Charges from +4 to −2 were calculated, in a supercell of 144 atoms whose images lie 12.4 Å apart. There, at one mean-value k-point, away from Γ, VASP relaxed 55 defect structures with PBEsol, and then, with r²SCAN, the best at each charge that the defect held. A relaxation stops, often at its first step in the second functional, once it is predicted to gain under 4 meV more in the first or 8 meV in the second, and that gain is counted. One that runs out of steps may have up to 50 meV left. The size correction (after Kumagai and Oba) uses a static permittivity of 6.9 to 9.0 by axis.", "Only the nearest neighbours are listed, so longer bonds may be left out.", "The remaining notes are on the crystal's structure and ground state.", "The gap in r²SCAN is typically 20 to 30% too narrow, by our tests."], "caution": "Some of these results are doubtful; see the notes after them.", "structure": {"cell": {"a": 6.466, "b": 5.333, "c": 12.036, "beta": 102.59}, "sites": [["Sr", "4e", 0.1852, 0.1097, 0.1905], ["Mg", "4e", 0.347, 0.5857, 0.3945], ["B", "4e", 0.183, 0.0904, 0.4325], ["B", "4e", 0.3558, 0.6334, 0.1172], ["O", "4e", 0.1281, 0.1817, 0.8845], ["O", "4e", 0.1514, 0.6226, 0.8699], ["O", "4e", 0.2849, 0.082, 0.5493], ["O", "4e", 0.3774, 0.6036, 0.2303], ["O", "4e", 0.3978, 0.6493, 0.5666]], "relaxed_in": "r²SCAN", "starting_structure": "a calculated one from the Materials Project"}, "values": {"stable_charges": null, "transition_levels": null, "formation_energy_with_fermi_level_at_valence_band_top_eV": null, "formation_energy_with_fermi_level_in_mid_gap_eV": null}, "ground_state": {"method": "r²SCAN", "program": "our DFT code", "energy_above_hull_meV_per_atom": 0, "magnetic_order": "none"}, "notes_on_the_results": {"notes": ["The band edges are HSE06's, by our DFT code, 6.6 eV apart. Aligned by the mean electrostatic potential, HSE06's valence-band top lies 0.85 eV below r²SCAN's, and its conduction-band bottom 0.26 eV above r²SCAN's, whose gap is 5.51 eV with the supercell's settings. Unless it is said below, a deep level stays put while those edges move, so its depth changes by that edge's shift.", "The defect's levels aren't settled, since at a charge of 0 a run didn't finish or didn't settle.", "The study goes on without counting those runs of the defect, so none of the numbers below is settled. As the Fermi level rises through the gap, the defect's charge goes from +3 to +2, then +1, then 0, then −1, then −2. (+3/+2) lies 0.14 eV above the valence-band top and 6.49 eV below the conduction-band bottom. (+2/+1) lies 0.84 eV above the valence-band top and 5.78 eV below the conduction-band bottom. (+1/0) lies 0.90 eV above the valence-band top and 5.73 eV below the conduction-band bottom. (0/−1) lies 1.48 eV above the valence-band top and 5.14 eV below the conduction-band bottom. (−1/−2) lies 2.04 eV above the valence-band top and 4.58 eV below the conduction-band bottom.", "At a charge of −2, its 5 nearest O (at first 1.99 to 2.05 Å away) move by 0.1 to 0.4 Å outwards. At a charge of −1, with one unpaired electron and 78% of the atoms' spin on two O, its 5 nearest O (at first 1.99 to 2.05 Å away) move by up to 0.4 Å outwards. At a charge of 0, its 5 nearest O (at first 1.99 to 2.05 Å away) move by up to 0.3 Å outwards and 0.2 Å inwards, and two O have formed a bond of 1.48 Å. At a charge of +1, with one unpaired electron and 59% of the atoms' spin on three O, its 5 nearest O (at first 1.99 to 2.05 Å away) move by up to 0.3 Å outwards and 0.2 Å inwards, and two O have formed a bond of 1.49 Å. At a charge of +2, one O atom nearby moves 2.2 Å, into the empty site, and then has 2 O at 1.44 to 1.49 Å.", "Formation energy, not settled: 1.46 eV with the Fermi level in mid-gap (2.68 eV at the valence-band top and −5.16 eV at the conduction-band bottom), under the conditions of growth that favour the defect most, with a chemical potential, counted from the element at 0 K, of −5.01 eV for Mg, in equilibrium with O₂ gas at 1000 K and 1 bar, solid Mg₂B₂O₅ from the Materials Project, solid SrB₄O₇ from the Materials Project and solid Sr₂Mg(BO₃)₂ from the Materials Project. Under the conditions that favour it least, it costs 3.26 eV more. Where the energy is below zero, the defect would form until it had moved the Fermi level.", "At a charge of −1 the defect can capture an electron from the conduction-band bottom, which frees 4.58 eV. Its luminescence isn't settled, since its levels aren't, so these numbers are only for information. The atoms then move, by 3.1 amu^½ Å in mass-weighted distance, and give 1.33 eV to phonons, so the emission peaks at 3.25 eV. Of that relaxation, 0.40 eV is the correction for the cell's size, mostly for the ions' polarisation beyond it. The motion and its forces are only those within the cell. By the forces that set off that motion, the phonons' mean energy is 83 meV, and so the Huang–Rhys factor is 16. That makes the band 0.78 eV wide at half its height in the cold, and 0.81 eV at 300 K. The two states' parabolas cross 2.0 eV up, which is the classical barrier to capture without light. Any error in HSE06's gap passes into these energies.", "At a charge of 0 at least one starting structure didn't settle, or rearranged the whole cell, and is left out. At a charge of 0 or above, the vacancy's holes can bond the anions around it in many ways. So further starting structures brought those anions together, or moved one towards the empty site. The most promising new structures, if any, were also relaxed in r²SCAN, and count where it finds them clearly lower. A still lower one isn't ruled out. That near the valence-band top, and at so high a charge, (+3/+2) may not lie in the gap at all, given the error of the correction for the cell's size."], "on_the_method": {"known_error": "This sort of defect wasn't checked systematically, but donors' levels deeper than 0.1 eV were 0.4 eV from measured ones on average, and anion vacancies' 0.6 eV; formation energies were 0.5 eV off for Schottky and Frenkel pairs, nearly all in halides, and a like calculation of neutral oxygen vacancies was 0.8 eV off."}}, "run_times": {"this_property": ["Our DFT code, r²SCAN single point (36 atoms, 24 k-points): 11 s on 4 vCPUs (AMD EPYC).", "Our DFT code, HSE06 single point with band energies (36 atoms, 12 k-points, bands at 2 k-points): 89 s on 16 vCPUs (AMD EPYC).", "Our DFT code, r²SCAN single point with band energies (36 atoms, 60 k-points, bands at 4 k-points): 10 s on 16 vCPUs (AMD EPYC).", "Our DFT code, r²SCAN DFPT Γ-point phonons, permittivity and Born charges with their ground state (36 atoms, 24 k-points, further k-points of its own for the field's response): 1.8 min on 16 vCPUs (AMD EPYC).", "pydefect, finite-size charge corrections, 48 runs: 2 to 4 s each on 4 vCPUs, summing to 2.1 min.", "Its runs, timed or not, include those on the perfect crystal, and any on an element, but not those behind its hull of competing phases."]}}